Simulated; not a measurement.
{"formula": "Rb2CuCl4", "space_group": "Cmce", "property": "relaxed structure and ground state", "method": {"name": "LAK", "program": "VASP 6.6.1", "in_general": "The crystal is relaxed with density functional theory in VASP, a plane-wave PAW code, using LAK, a meta-GGA functional, with spin. DFT starts from a learned potential's guess (PET-MAD or PET-OMat) where that lies near the starting structure, and from the starting structure too where the guess goes far. A few collinear magnetic orders are tried wherever a moment survives, and the relaxation keeps the starting symmetry unless such an order lowers it. All this is at 0 K, for perfectly ordered crystals, without zero-point energy, spin–orbit coupling, a Hubbard U or long-range dispersion forces. VASP gives the energies, forces and stresses, and our own optimiser moves the atoms and the cell, with the stress corrected for the finite cutoff."}, "structure": {"cell": {"a": 15.615, "b": 7.166, "c": 7.163}, "sites": [["Rb", "8d", 0.3604, 0, 0], ["Cu", "4a", 0, 0, 0], ["Cl", "8d", 0.1532, 0, 0], ["Cl", "8f", 0, 0.2254, 0.2251]], "relaxed_in": "LAK", "starting_structure": "a measured one from the Crystallography Open Database", "before_relaxation": {"space_group": "Cmce", "cell": {"a": 15.534, "b": 7.197, "c": 7.187}, "sites": [["Rb", "8d", 0.3584, 0, 0], ["Cu", "4a", 0, 0, 0], ["Cl", "8d", 0.1496, 0, 0], ["Cl", "8f", 0, 0.234, 0.232]]}}, "values": {"volume_Å3_per_atom": 28.63, "density_g_per_cm3": 3.12, "formation_energy_eV_per_atom": -1.755, "band_gap_eV": 1.12, "least_direct_gap_eV": 1.51, "magnetic_order": "ferromagnetic", "net_spin_moment_μB_per_formula_unit": 1.0, "largest_atomic_spin_moment_μB": 0.63}, "measured": ["Measured at an unlisted temperature: a = 15.534 Å, b = 7.197 Å and c = 7.187 Å (Witteveen et al., Materials Research Bulletin 9, 345, 1974; COD 1528214). The relaxed volume is 0.2% smaller. In the measured cell, the relaxed fractional coordinates put every atom within 0.08 Å of its measured place."], "notes_on_the_results": {"notes": ["Relaxed Rb₂CuCl₄: space group Cmce, 14 atoms in the primitive cell, 28.63 Å³ per atom, 3.12 g/cm³", "Neighbours: Rb has 9 Cl (1 at 3.23, 4 at 3.35 and 4 at 3.59 Å). Cu has 6 Cl (2 at 2.28, 2 at 2.39 and 2 at 2.78 Å) [CuCl₆ octahedron, uneven bonds]. Cl1 has 1 Cu at 2.39 Å and 5 Rb (1 at 3.23 and 4 at 3.59 Å). Cl2 has 2 Cu at 2.28 and 2.78 Å (180° apart) and 4 Rb at 3.35 Å.", "Formation energy: −1.755 eV per atom, from bcc Rb (space group Im-3m), fcc Cu (space group Fm-3m) and Cl₂ molecules.", "Magnetism: undecided, since the lowest states are too close to rank with confidence. One has opposed spins and no net moment, and the results here are for another, which is ferromagnetic, with a net moment of 1.00 μB per formula unit (μ₀M = 0.058 T). The pairs that Cl bridges at over 140° are Cu–Cl–Cu at 5.07 Å (180°). The moments within atomic spheres, whose radii are about 0.4 of each atom's shortest bond and so grow with it, are Cu 0.63, Cl1 0.09, Cl2 0.07 μB.", "No state is clearly lower than this one, of those found from eight collinear starts. On the structure relaxed from parallel spins, rougher runs with fewer k-points give the states these energies in meV per Cu, by the share of Cu–Cu pairs that are opposed: none at 5.07 Å, none at 7.16 Å and all at 8.59 Å, −2.6; parallel, 0; half at 5.07 Å, half at 7.16 Å and half at 8.59 Å, +7.6; half at 5.07 Å, all at 7.16 Å and half at 8.59 Å, +13.3; all at 5.07 Å, none at 7.16 Å and none at 8.59 Å, +16.2. With the full k-points, and relaxed only where that promised a gain, the best other state lies 0.4 meV per Cu lower. That is within these runs' error, and here parallel spins are shown. The list leaves out further states, from +18.8 up.", "Band gap (LAK): 1.12 eV, from the top of the valence bands at the zone-boundary point k = (1, 0, 0) in the majority spin to the bottom of the conduction bands at a point near k = (0, 0.58, 0) in the other. The least direct gap within one spin is 1.51 eV, at a point near k = (0.97, 0.39, 0). Here k is in the reciprocal axes of the conventional cell."]}, "run_times": {"this_calculation": ["VASP, LAK single point, 10 runs (light settings): from 2.0 min (14 atoms, 16 k-points) to 17 min (28 atoms, 12 k-points, spin-polarised) on 4 vCPUs (AMD EPYC), summing to 75 min.", "VASP, LAK single point, 6 runs (spin-polarised): from 4.5 min (14 atoms, 72 k-points) to 26 min (28 atoms, 36 k-points) on 16 vCPUs, summing to 64 min.", "The learned potential PET-OMat, finite-difference Hessian to precondition DFT's relaxation (14 atoms): 12 s on 4 vCPUs (AMD EPYC).", "VASP, LAK relaxation (14 atoms, 36 k-points, spin-polarised, 7 steps): 22 min on 16 vCPUs (AMD EPYC).", "VASP, LAK single point with band energies (14 atoms, 72 k-points, bands at 134 k-points, spin-polarised): 25 min on 16 vCPUs (AMD EPYC).", "Together these used 35 vCPU-hours."]}}